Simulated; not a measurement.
{"formula": "MgPt2Zn", "space_group": "P4/mmm", "property": "relaxed structure and formation energy", "method": {"name": "r²SCAN", "program": "our DFT code", "known_error": "On alloys and other crystals with few anions or none in our tests, it missed measured formation enthalpies by 0.05 eV per atom and volumes by 1.5% on average. Its competing phases and elements may have used any of our builds. Put on one zero, their energies agreed within 0.13 meV per atom in nine of ten, but about one magnetic run in fifty ended in another state."}, "notes": ["A learned potential took the relaxation's first steps, and DFT finished it. No distortion of lower symmetry was looked for, except any that an order of spins or orbitals brings, so the crystal may be unstable against one.", "The values with spin–orbit coupling rest on a further run, with no atom moved. All the others leave it out. In our tests on six compounds, our DFT code and VASP differed by 0.01 eV per atom on average in the coupling's effect on the formation energy.", "The hull is built from a list of measured and predicted phases of these elements, in the same method. Most of those were relaxed by a learned potential and then loosely by DFT, which in a few left the potential's cell as it was.", "In our tests the cohesive energies of 22 transition metals missed by 0.4 eV per atom on average, and a compound carries its elements' errors in proportion.", "The states at the Fermi level are averaged over about 0.1 eV.", "The formation energy is relative to hcp Mg, fcc Pt and hcp Zn."], "structure": {"cell": {"a": 2.912, "c": 6.984}, "sites": [["Mg", "1a", 0, 0, 0], ["Pt", "2h", 0.5, 0.5, 0.2619], ["Zn", "1b", 0, 0, 0.5]], "relaxed_in": "r²SCAN", "before_relaxation": {"source": "a calculated one from the Alexandria database", "space_group": "P4/mmm", "cell": {"a": 2.926, "c": 7.116}, "sites": [["Mg", "1a", 0, 0, 0], ["Pt", "2h", 0.5, 0.5, 0.2594], ["Zn", "1b", 0, 0, 0.5]]}}, "values": {"formation_energy_eV_per_atom": -0.775, "energy_above_hull_meV_per_atom": 5, "cohesive_energy_eV_per_atom": 4.41, "band_gap_eV": 0.0, "states_at_fermi_level_per_eV_per_atom": 0.22, "unenhanced_sommerfeld_coefficient_mJ_per_K2_per_mol_of_atoms": 0.51, "density_g_per_cm3": 13.46, "volume_Å3_per_atom": 14.8, "magnetic_order": "none", "formation_energy_with_spin_orbit_eV_per_atom": -0.739, "band_gap_with_spin_orbit_eV": 0.0, "states_at_fermi_level_with_spin_orbit_per_eV_per_atom": 0.22, "dimensions_of_bonding": 3, "is_polar": false, "nearest_neighbours_Å": {"Pt–Zn": 2.65, "Mg–Pt": 2.75}, "neighbours": {"Mg": "8 Pt at 2.75 Å and 4 Mg at 2.91 Å [cuboctahedron]", "Pt": "4 Zn at 2.65 Å, 4 Mg at 2.75 Å and 4 Pt at 2.91 Å", "Zn": "8 Pt at 2.65 Å and 4 Zn at 2.91 Å [cuboctahedron]"}, "shortest_distances_of_other_pairs_Å": {"Mg–Zn": 3.49}, "lowest_mixture_of_other_formulas": [{"formula": "MgPt4Zn3", "space_group": "I4/mmm", "share_of_atoms": 0.5, "formation_energy_eV_per_atom": -0.71, "structure_is_from": "Alexandria"}, {"formula": "Mg3Pt4Zn", "space_group": "I4/mmm", "share_of_atoms": 0.5, "formation_energy_eV_per_atom": -0.847, "structure_is_from": "Alexandria"}], "energy_above_that_mixture_meV_per_atom": 4}, "notes_on_the_results": {"notes": ["The crystal lies 5 meV per atom above another structure of this formula, one from OQMD in space group I4/mmm. That structure has a formation energy of −0.780 eV per atom and 14.7 Å³ per atom, and is listed with 4 atoms in its primitive cell. On its own mesh of k-points, that structure's gap is zero in r²SCAN.", "No lower state came from starting with parallel spins."]}, "run_times": {"relaxation_and_ground_state": ["The learned potential PET-MAD, first guess at the structure, which DFT may not use (4 atoms): 16 s on 4 vCPUs (AMD EPYC).", "Our DFT code, r²SCAN single point, 4 runs (4 atoms): from 6 s (576 k-points, light settings) to 9 s (576 k-points, spin-polarised, light settings) on 4 vCPUs (Intel Xeon), summing to 30 s.", "Our DFT code, r²SCAN relaxation (4 atoms, 648 k-points, 6 steps): 12 s on 4 vCPUs (Intel Xeon).", "Our DFT code, r²SCAN relaxation (4 atoms, 3,468 k-points, 6 steps): 6 s on 16 vCPUs (AMD EPYC).", "Our DFT code, r²SCAN single point with band energies (4 atoms, 726 k-points, bands at 325 k-points): 14 s on 4 vCPUs (Intel Xeon).", "Our DFT code, r²SCAN single point with density of states (4 atoms, 2,744 k-points): 18 s on 4 vCPUs (Intel Xeon).", "Our DFT code, r²SCAN+SOC single point with density of states (4 atoms, 2,744 k-points): 8 s on 16 vCPUs (AMD EPYC).", "Together these used 9.7 vCPU-minutes."]}}